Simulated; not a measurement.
{"formula": "BaAg2Te2Se6", "space_group": "P-1", "property": "band gap", "method": {"name": "HSE06, without phonons or spin–orbit coupling, but for the values that name the coupling", "program": "dft", "known_error": "In our tests on 80 compounds of Cu or Ag, HSE06 missed the measured gap by 0.35 eV on average, and was usually too narrow."}, "notes": ["HSE06's band edges were sought on its k-mesh, at points where the ground state's bands lie at or near their edges, and where its own levels pointed to a narrower gap. So a place that symmetry doesn't fix is usually taken from those bands, and is only rough.", "The change that spin–orbit coupling makes to the gap is from HSE06 made self-consistent with it.", "Coordinates of k are in the reciprocal axes of the conventional cell."], "values": {"band_gap_eV": 1.07, "gap_type": "indirect", "valence_top_at": "near k = (−0.11, 0.27, 0.2)", "conduction_bottom_at": "near k = (0.31, 0.13, 0.31)", "least_direct_gap_eV": 1.44, "least_direct_gap_at": "zone-boundary point k = (0.5, 0, 0.5)", "band_gap_with_spin_orbit_eV": 1.01, "least_direct_gap_with_spin_orbit_eV": 1.36}, "structure": {"cell": {"a": 6.883, "b": 7.125, "c": 7.34, "alpha": 63.59, "beta": 79.54, "gamma": 68.34}, "sites": [["Ag", "2i", 0.4915, 0.867, 0.3003], ["Ba", "1a", 0, 0, 0], ["Te", "2i", 0.0334, 0.656, 0.6627], ["Se", "2i", 0.2503, 0.5563, 0.3737], ["Se", "2i", 0.2654, 0.921, 0.6145], ["Se", "2i", 0.2863, 0.2921, 0.9619]], "relaxed_in": "r²SCAN+rVV10", "starting_structure": "a calculated one from the Alexandria database"}, "ground_state": {"method": "r²SCAN+rVV10", "program": "dft", "energy_above_hull_meV_per_atom": 73, "band_gap_eV": 0.69, "band_gap_with_spin_orbit_eV": 0.66, "magnetic_order": "none"}, "run_times": {"this_property": ["HSE06 single point with band energies (11 atoms, 4×4×4 k-mesh, bands at 9 k-points): 27 s on 32 vCPUs (AMD EPYC).", "HSE06 single point with band energies (11 atoms, 3×3×3 k-mesh, bands at 3 k-points): 20 s on 16 vCPUs (AMD EPYC).", "HSE06 single point (11 atoms, 4×4×4 k-mesh): 24 s on 32 vCPUs (AMD EPYC).", "HSE06+SOC single point with band energies (11 atoms, 3×3×3 k-mesh, bands at 3 k-points): 1.9 min on 32 vCPUs (AMD EPYC).", "Together these used 92 vCPU-minutes."]}}